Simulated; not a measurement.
{"formula": "RbHgV2Br8", "space_group": "C2/m", "property": "refractive index and optical absorption", "method": {"name": "r²SCAN+U+rVV10 by independent particles, moved to HSE06's gap, without excitons, local fields, phonons or spin–orbit coupling", "program": "dft", "known_error": "We have no test on magnets, and in our tests on 54 other crystals with direct gaps over 1.2 eV, it missed the refractive index measured below the gap by 3% on average."}, "notes": ["HSE06 can hold up moments and open a false gap in a compound that is really a metal, as many with one d electron or a mixed valence are.", "The onsets share the error of HSE06's gap. In our tests on 44 magnetic insulators of 3d metals, HSE06 missed the measured gap, mostly an edge of absorption, by 0.7 eV on average, and was usually too wide.", "The remaining notes are on the crystal's structure and ground state.", "In our tests on five chlorides and bromides, the gap in r²SCAN with a U was up to 1.5 eV too narrow.", "r²SCAN+U+rVV10 can choose the wrong magnetic order, or give one to a crystal that really has none."], "caution": "Some of these results are doubtful; see the notes after them.", "structure": {"cell": {"a": 13.467, "b": 7.422, "c": 8.468, "beta": 107.8}, "sites": [["Rb", "2a", 0, 0, 0], ["Hg", "2d", 0, 0.5, 0.5], ["V", "4i", 0.2109, 0, 0.6921], ["Br", "4i", 0.1614, 0, 0.3995], ["Br", "4i", 0.3957, 0, 0.8013], ["Br", "8j", 0.138, 0.2548, 0.787]], "relaxed_in": "r²SCAN+U+rVV10 (U = 1 eV on V)", "starting_structure": "a calculated one from the Alexandria database"}, "values": {"refractive_index_at_long_wavelengths": 2.15, "electronic_permittivity": 4.64, "refractive_index_at_589_nm": 1.88, "refractive_index_at_589_nm_by_polarisation": {"nearly perpendicular to the ac plane": 1.81, "nearly perpendicular to the bc plane": 1.81, "at 5° from c": 2.02}, "birefringence_at_long_wavelengths": 0.09, "birefringence_at_589_nm": 0.21, "abbe_number": null, "onset_of_direct_absorption_at_1_per_μm_eV": 0.99, "onset_above_band_gap_eV": 0.38, "onset_of_direct_absorption_at_10_per_μm_eV": 1.53, "direct_absorption_at_589_nm_per_μm": 1.0, "efficiency_of_an_ideal_solar_cell_0.5_μm_thick_by_direct_absorption_percent": 12.9}, "ground_state": {"method": "r²SCAN+U+rVV10", "program": "dft", "energy_above_hull_meV_per_atom": 174, "magnetic_order": "antiferromagnetic", "kind_of_order_is_decided_in_this_method": false}, "notes_on_the_results": {"notes": ["Every transition is moved up by 0.56 eV, which makes the least direct gap 0.98 eV, as in HSE06. The band gap in HSE06 is 0.61 eV, and without phonons nothing is absorbed between the two.", "The transition across r²SCAN+U+rVV10's least direct gap is weak: its Kane energy 2|p|²/m is 0.12 eV, as a mean over polarisations. No transition at that point up to 3.0 eV higher has a mean Kane energy of 1 eV.", "Some polarisation reaches 1 per μm at 0.98 eV, and at 1.15 eV all of them do, a spread of 0.17 eV. The first polarisation lies at 40° from c and the last along b, 90° apart.", "Up to 8 eV, the mean ε₂, smoothed by 0.1 eV, has 5 peaks, of which the lowest in energy and the most prominent are 1.4 at 1.2 eV, 3.2 at 1.7 eV, 1.8 at 3.2 eV and 4.6 at 5.5 eV.", "Light of 589 nm lies above the direct gap, so the index there is the real part of a complex one, which we haven't tested and which can change fast with the wavelength. The mean index rises by 0.8612 from 656 to 486 nm, for an Abbe number of 1.0, which doesn't count, since the crystal absorbs at or near those wavelengths.", "Sunlight (AM1.5G) offers 61.9 mA/cm² above the band gap of 0.61 eV, of which a film 500 nm thick on a mirror, with no reflection at its front, absorbs 42.4 by direct transitions. With only the radiative loss of a perfect absorber with that gap, a film's efficiency would be 12.9%. With so indirect a gap a real film also absorbs with a phonon's help, as silicon does, and could be far more efficient. That is as uncertain as the absorption near the edge.", "The shift exceeds the gap that it corrects, so the strength of the absorption near the edge is uncertain. Where that absorption is strong, the index is uncertain too, even at long wavelengths. In a magnet one shift for all transitions is crude, and those within an ion's own shell, which colour many such crystals, are missing. If p, d or f levels of Hg form a band edge, spin–orbit coupling mixes them, which can brighten a weak or forbidden transition, though not one that parity forbids, and can shrink the spread between polarisations.", "The remaining notes are on the crystal's structure and ground state.", "The crystal's relaxation began in space group R-3 with 12 atoms in the primitive cell, and didn't keep that symmetry.", "The magnetic order is undecided, since the lowest states are too close to rank with confidence."]}, "run_times": {"this_property": ["HSE06 single point with band energies, 3 runs (24 atoms, 12 k-points, bands at 7 k-points, spin-polarised): 92 s to 1.7 min each on 32 vCPUs (Intel Xeon), summing to 4.8 min.", "PBEsol+U single point, 2 runs (24 atoms, 4 k-points, spin-polarised): 15 to 18 s each on 4 vCPUs (Intel Xeon).", "PBEsol+U search for the lowest filling of the orbitals (24 atoms, 4 k-points, spin-polarised, light settings): 86 s on 4 vCPUs (Intel Xeon).", "r²SCAN+U+rVV10 single point with independent-particle optics (24 atoms, 140 k-points, 70-point k-mesh for the optics, 269 bands, k·p interpolation between the k-points, spin-polarised): 4.8 min on 16 vCPUs (Intel Xeon).", "r²SCAN+U+rVV10 single point with independent-particle optics (24 atoms, 140 k-points, 1 k-point for the optics, 52 empty bands, spin-polarised): 6.8 min on 16 vCPUs (Intel Xeon).", "Together these used 5.8 vCPU-hours."]}}